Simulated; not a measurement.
{"film": "amorphous ZrSiO₄", "guest": "Ti", "charge": "+4", "method": "Plane-wave PAW DFT in our DFT code, at Γ, in fixed periodic cells with one added atom of the guest. Many starts were proposed by a learned potential, and r²SCAN found every structure here, with a cutoff of 330 eV, coarse grids and a held total spin. Energies are single points at those structures, with a free spin and the program's search for lower electronic states, in r²SCAN, r²SCAN+rVV10 and PBEsol at 570 eV, and in HSE06 and DD-PBE0 at 510 eV. (The cutoffs are smooth, and the program's warnings quote their upper ends, 10% higher.) Another method may prefer another site, spin or path than r²SCAN's. DD-PBE0 is PBE0 with 1/ε∞ of exact exchange, here 0.3. A full shell with a wide gap was tested for a magnetic state only in r²SCAN. There is no spin–orbit coupling, and no thermal or zero-point term. A cell's highest filled and lowest empty Kohn–Sham levels are given where they lie at the guest, shifted for its images, which can put them outside the gap.", "cells": "The film is modelled by 6 periodic cells, with no surface, which were chosen from 8 for a low energy, a wide gap and few dangling bonds. First the learned potential PET-MAD-S 1.6 quenched them from the melt at a median rate of about 70 K/ps, with springs to keep hot anions from pairing. r²SCAN, in an earlier build of our DFT code, then aged each by keeping whichever of over 100 local disturbances lowered it, and r²SCAN+rVV10 relaxed it to zero stress. This record uses 2 of them.", "check_against_measurements": "This film and charge haven't been checked. In the method's main check, which it missed, singly charged ions' barriers in SiO₂ and As₂Se₃ were about a quarter too low. Six looser comparisons were from 56% too low to 31% too high, and four disputed or doubtful measurements were missed by factors of 2 to 9.", "known_errors": "Cells' barriers scatter by a median 21% of their mean. A missed chain leaves a barrier too high, and a missed site too low. Searched twice as hard from another seed, 11 barriers under 2.8 eV moved by a mean of 7% (37% at worst). Higher ones are usually too high: 11 moved by a mean of 12% (39% at worst), mostly downwards. The RPA, at r²SCAN's structures, differed from 113 full shells' barriers by a mean of 4%, and VASP's r²SCAN from 14 barriers by 1%. In cells four times as large, 9 barriers at charge +1 moved by a mean of 1.4%, and 3 other saddles weren't found again. Real films have rarer and deeper traps, and other defects, than a few small cells do.", "film_alone": {"atoms_in_a_cell": {"O": 72, "Si": 18, "Zr": 18}, "density_g_per_cm3": 3.84, "r²SCAN_permittivity_at_Γ_as_a_median_of_three_cells": {"static": 10.43, "optical": 3.29}, "gap_at_Γ_eV": {"r²SCAN": 4.34, "r²SCAN+rVV10": 4.32, "PBEsol": 3.81, "HSE06": 5.51, "DD-PBE0": 6.78}}, "definitions": "A cell's barrier is the highest top on the lowest chain of hops found that takes the guest from its lowest site to a site at least 10 Å away, and counts from the lowest site. The search, in r²SCAN, pulled the guest from the low sites in many directions, ran elastic bands between some of them, converged the saddles that mattered, and relaxed to both sides of each. The other methods were run only at the first site and r²SCAN's one or two highest tops, so they can miss their own highest. It's that atom's own barrier, with no field and no other defect. The charge is the whole cell's, and the barrier has no correction for its images. The film's strain energy is that of its atoms as they stand, with the guest taken away, over the untouched film. Its lasting change compares the last site with the first, each emptied and relaxed. Two of the film's atoms count as bonded up to 0.33 Å over their covalent radii's sum, unless both are Si, Ge, B or P and they share two or more N, O or C neighbours. A bond is listed as broken or made only if their distance also changes by over 0.5 Å, and a metal's contacts with metals, Si or Ge aren't listed.", "this_charge's_mean_energy_over_the_stablest_at_mid-gap_eV": {"r²SCAN": 0.0, "HSE06": 0.0}, "mean_barrier_eV": {"r²SCAN": 4.13, "r²SCAN+rVV10": 4.1, "PBEsol": 3.83, "HSE06": 4.38, "DD-PBE0": 4.49}, "methods_spread_percent_of_r²SCAN's": 16, "methods_agree_on_the_cells'_order": true, "rates": {"about": "log₁₀ of the rate a second of such a move, from each method's mean barrier, with an assumed prefactor of 10¹³ a second, no field, and the film and the charge unchanged. An error of 0.2 eV is 1.5 powers of ten at 400 °C.", "100 °C": {"r²SCAN": -42.8, "r²SCAN+rVV10": -42.4, "PBEsol": -38.7, "HSE06": -46.2, "DD-PBE0": -47.6, "r²SCAN's_slowest_and_fastest_cells": [-47.4, -38.1]}, "400 °C": {"r²SCAN": -17.9, "r²SCAN+rVV10": -17.7, "PBEsol": -15.7, "HSE06": -19.8, "DD-PBE0": -20.6, "r²SCAN's_slowest_and_fastest_cells": [-20.5, -15.3]}}, "by_cell": {"cell 1": {"search": "14 paths that a learned potential proposed, 1857 pulls (230 of them drawing together atoms of the film that had lost a bond) and 30 bands met 1000 sites and 188 converged saddles, in 90,385 force calls, of which the last 15,329 gained little or nothing. It had gone on from a lower site that was found after it first ended.", "barrier_eV": {"r²SCAN": 4.47, "r²SCAN+rVV10": 4.46, "PBEsol": 4.29, "HSE06": 4.71, "DD-PBE0": 4.85, "RPA on r²SCAN's orbitals, at Γ only, with a screening cutoff of 400 eV": 4.62}, "r²SCAN": {"lowest_site": {"film's_bonds_changed": {"broken": {"Zr–O": 14, "Si–O": 2}, "made": {"Zr–O": 13, "Si–O": 3}}, "neighbours_Å": "O 1.70, O 1.86, O 1.88, O 1.94, O 2.15", "guest's_Bader_charge_e": 2.3, "cell's_moment_μB": 0, "lowest_empty_level": {"over_the_film's_valence_edge_eV": 2.53, "share_on_the_guest": 0.7}, "film's_strain_energy_eV": 8.16, "atoms_within_3.6_Å_of_the_guest_xyz": "O 0.09 -1.27 -1.12; O 0.95 1.35 -0.86; O -1.71 0.77 -0.04; O -0.69 -0.78 1.64; O 1.78 0.44 1.13; Si 1.87 2.09 0.38; O 0.53 2.69 1.30; Si -2.31 1.29 -1.52; Si -0.46 -2.37 2.10; Zr -2.41 0.28 2.33; O 0.99 -2.83 1.57; O -1.26 2.27 -2.22; O -2.48 0.01 -2.54; Zr 2.67 -1.52 1.88"}, "highest_top": {"distance_from_the_lowest_site_Å": 8.3, "film's_bonds_changed_since_then": {"broken": {"Zr–O": 16, "Si–O": 2}, "made": {"Zr–O": 17, "Si–O": 2}}, "neighbours_Å": "O 1.71, O 1.80, O 2.00, O 2.11, O 2.57", "guest's_Bader_charge_e": 2.28, "cell's_moment_μB": 0, "lowest_empty_level": {"over_the_film's_valence_edge_eV": 2.05, "share_on_the_guest": 0.7}, "film's_strain_energy_eV": 11.72, "atoms_within_3.6_Å_of_the_guest_xyz": "O 1.34 -0.45 0.96; O 0.46 1.69 -0.42; O -1.00 -1.73 0.03; O -1.56 0.13 -1.41; O 0.72 0.00 -2.47; Si -1.94 -1.46 -1.36; O -1.13 2.03 1.93; Zr -0.39 1.97 -2.34; Zr -0.31 3.27 0.71; Zr -1.46 -2.25 2.10; O 1.93 1.58 2.53"}, "hops": [{"top_eV": 3.62, "neighbours_at_the_top_Å": "O 1.76, O 1.89, O 2.02, O 2.03, O 2.21, O 2.39, O 2.59", "next_site_eV": 0.38, "neighbours_there_Å": "O 1.77, O 1.79, O 1.86, O 2.17, O 2.21, O 2.73", "guest_moves_Å": 4.3, "film's_largest_move_Å": 1.9, "lesser_sites_passed": 12}, {"top_eV": 2.15, "neighbours_at_the_top_Å": "O 1.68, O 1.80, O 2.19, O 2.27, O 2.45", "next_site_eV": 0.56, "neighbours_there_Å": "O 1.85, O 1.89, O 1.98, O 2.06, O 2.07, O 2.19", "guest_moves_Å": 2.3, "film's_largest_move_Å": 1.9, "lesser_sites_passed": 5}, {"top_eV": 3.12, "top_is": "the highest point of a pull or a band, as no saddle converged", "neighbours_at_the_top_Å": "O 1.73, O 1.90, O 2.05, O 2.21, O 2.22, O 2.33", "next_site_eV": 1.64, "neighbours_there_Å": "O 1.72, O 1.86, O 1.98, O 2.11, O 2.15", "guest_moves_Å": 2.6, "film's_largest_move_Å": 1.6, "lesser_sites_passed": 1}, {"top_eV": 3.37, "neighbours_at_the_top_Å": "O 1.76, O 1.93, O 1.98, O 2.09, O 2.19, O 2.57", "next_site_eV": 1.87, "neighbours_there_Å": "O 1.83, O 1.83, O 1.90, O 1.91, O 2.12", "guest_moves_Å": 4.6, "film's_largest_move_Å": 2.7, "lesser_sites_passed": 7}, {"top_eV": 4.47, "neighbours_at_the_top_Å": "O 1.71, O 1.80, O 2.00, O 2.11, O 2.57", "next_site_eV": 2.88, "neighbours_there_Å": "O 1.78, O 1.81, O 1.83, O 1.93, O 2.48", "guest_moves_Å": 2.7, "film's_largest_move_Å": 2.5, "lesser_sites_passed": 5}, {"top_eV": 4.35, "neighbours_at_the_top_Å": "O 1.78, O 1.78, O 1.79, O 2.02, O 2.71", "next_site_eV": 3.7, "neighbours_there_Å": "O 1.79, O 1.80, O 1.80, O 1.86", "guest_moves_Å": 1.6, "film's_largest_move_Å": 1.1}], "film's_bonds_changed_at_the_end": {"broken": {"Zr–O": 19, "Si–O": 2}, "made": {"Zr–O": 19, "Si–O": 2}}, "lasting_change_in_the_film_eV": 1.63}}, "cell 2": {"search": "19 paths that a learned potential proposed, 1320 pulls (186 of them drawing together atoms of the film that had lost a bond) and 17 bands met 665 sites and 158 converged saddles, in 56,899 force calls, of which the last 5,168 gained little or nothing. It had gone on from a lower site that was found after it first ended.", "barrier_eV": {"r²SCAN": 3.79, "r²SCAN+rVV10": 3.73, "PBEsol": 3.38, "HSE06": 4.04, "DD-PBE0": 4.14}, "r²SCAN": {"lowest_site": {"film's_bonds_changed": {"broken": {"Zr–O": 14, "Si–O": 3}, "made": {"Zr–O": 12, "Si–O": 3}}, "neighbours_Å": "O 1.71, O 1.93, O 1.94, O 1.97, O 2.00", "guest's_Bader_charge_e": 2.33, "cell's_moment_μB": 0, "lowest_empty_level": {"over_the_film's_valence_edge_eV": 2.64, "share_on_the_guest": 0.68}, "film's_strain_energy_eV": 9.82, "atoms_within_3.6_Å_of_the_guest_xyz": "O -0.64 -1.36 -0.82; O -0.14 1.42 -1.29; O 1.88 0.00 -0.47; O 0.52 -0.76 1.74; O -1.36 0.73 1.26; Zr 1.81 1.23 -2.10; Si 0.96 -2.36 1.73; Zr -0.58 0.31 3.22; O 1.96 -2.61 0.45; O -0.42 -3.18 1.48; Si -2.83 1.30 1.69"}, "highest_top": {"distance_from_the_lowest_site_Å": 4.4, "film's_bonds_changed_since_then": {"broken": {"Zr–O": 8}, "made": {"Zr–O": 9, "Si–O": 1}}, "neighbours_Å": "O 1.90, O 1.90, O 2.07, O 2.07, O 2.08, O 2.17, O 2.32", "guest's_Bader_charge_e": 2.28, "cell's_moment_μB": 0, "lowest_empty_level": {"over_the_film's_valence_edge_eV": 1.64, "share_on_the_guest": 0.75}, "film's_strain_energy_eV": 10.86, "atoms_within_3.6_Å_of_the_guest_xyz": "O -1.10 0.81 1.32; O 0.10 -1.45 -1.22; O 1.97 0.61 -0.13; O -1.14 -1.60 0.64; O 1.18 -1.10 1.31; O -1.74 0.05 -1.29; O 0.25 2.27 -0.42; Si -1.95 -1.56 -0.89; Si 2.63 -0.60 0.79; Si 1.87 2.16 -0.70; Zr 0.86 -2.85 0.06; Zr -2.65 -0.56 1.79; Zr -1.13 2.88 1.13; O 2.90 -1.81 -0.29; O -2.19 2.66 -1.01"}, "hops": [{"top_eV": 2.8, "neighbours_at_the_top_Å": "O 1.74, O 1.77, O 1.96, O 2.25, O 2.71, O 2.76, O 2.77", "next_site_eV": 0.62, "neighbours_there_Å": "O 1.76, O 1.80, O 1.88, O 1.98, O 2.34, O 2.68", "guest_moves_Å": 0.7, "film's_largest_move_Å": 5.9, "lesser_sites_passed": 4}, {"top_eV": 3.79, "neighbours_at_the_top_Å": "O 1.90, O 1.90, O 2.07, O 2.07, O 2.08, O 2.17, O 2.32", "next_site_eV": 1.58, "neighbours_there_Å": "O 1.68, O 1.85, O 1.92, O 2.00", "guest_moves_Å": 5.8, "film's_largest_move_Å": 2.4, "lesser_sites_passed": 6}, {"top_eV": 3.4, "top_is": "the highest point of a pull or a band, as no saddle converged", "neighbours_at_the_top_Å": "O 1.81, O 1.94, O 1.98, O 2.05, O 2.41", "next_site_eV": 0.84, "neighbours_there_Å": "O 1.67, O 1.87, O 1.93, O 1.94", "guest_moves_Å": 1.6, "film's_largest_move_Å": 1.4, "lesser_sites_passed": 5}, {"top_eV": 2.73, "neighbours_at_the_top_Å": "O 1.66, O 1.92, O 1.94, O 2.11", "next_site_eV": 0.54, "neighbours_there_Å": "O 1.71, O 1.80, O 1.93, O 2.08", "guest_moves_Å": 1.2, "film's_largest_move_Å": 4.3, "lesser_sites_passed": 1}, {"top_eV": 2.34, "neighbours_at_the_top_Å": "O 1.75, O 1.81, O 1.95, O 2.06, O 2.35, O 2.71", "next_site_eV": 0.38, "neighbours_there_Å": "O 1.81, O 1.84, O 1.90, O 1.95, O 2.00", "guest_moves_Å": 3.0, "film's_largest_move_Å": 1.5, "lesser_sites_passed": 3}, {"top_eV": 2.1, "neighbours_at_the_top_Å": "O 1.79, O 1.79, O 1.80, O 2.23, O 2.47, O 2.58", "next_site_eV": 1.69, "neighbours_there_Å": "O 1.78, O 1.79, O 1.84, O 2.00, O 2.31", "guest_moves_Å": 1.7, "film's_largest_move_Å": 0.5}], "film's_bonds_changed_at_the_end": {"broken": {"Zr–O": 7, "Si–O": 1}, "made": {"Zr–O": 5, "Si–O": 2}}, "lasting_change_in_the_film_eV": 0.72}}}, "doubts": ["Some of these results are doubtful; see the notes after them."], "notes_on_the_results": {"doubts": ["In cell 1 the guest leaves the film damaged, so a lower way probably exists, which may be a collective one."]}, "run_times": ["further relaxations at one charge, in r²SCAN at the searches' cutoff, in our DFT code, 2 runs (109 atoms): 102 to 105 s each on one H100.", "a stretch of the search for hops, in r²SCAN at the searches' cutoff, in our DFT code, 12 runs (109 atoms): 355 to 3,662 s each on one H100.", "searches for saddles and their ends with a learned potential, and not DFT, 8 runs (109 atoms): 358 to 790 s each on one shared H100.", "saddles from proposed paths, in r²SCAN at the searches' cutoff, in our DFT code, 4 runs (109 atoms): 133 to 299 s each on one H100.", "bands that could complete a lower chain, in r²SCAN at the searches' cutoff, in our DFT code, 3 runs (109 atoms): 52 to 65 s each on one H100.", "relaxations of the film with the guest taken out, in r²SCAN at the searches' cutoff, in our DFT code, 4 runs (108 atoms): 337 to 880 s each on 4 vCPUs (AMD EPYC 9755).", "single points in r²SCAN, with the search for lower states, in our DFT code, 10 runs (108 to 109 atoms): 168 to 1,159 s each on 8 vCPUs (AMD EPYC 9755).", "single points in r²SCAN, then r²SCAN+rVV10, then PBEsol, with the search for lower states, in our DFT code, 5 runs (109 atoms): 138 to 215 s each on 8 vCPUs (AMD EPYC 9755).", "single points in HSE06, then DD-PBE0, with the search for lower states, in our DFT code, 5 runs (109 atoms): 17 to 21 s each on one H100.", "single point with r²SCAN, then the RPA, in our DFT code, 3 runs (109 atoms): 40 to 46 s each on one H100."]}